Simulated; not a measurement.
{"formula": "SrIrZn2Ga", "space_group": "P4/mmm", "property": "Bader charges", "method": {"name": "r²SCAN, with Bader's analysis of the density", "program": "our DFT code", "known_error": "In our tests on over 100 crystals, our DFT code's and VASP's mean charges of an element differed by 0.01 e in the median, and by about 0.3 e at most, in perchlorates, where our DFT code's match a calculation with all the electrons."}, "notes": ["A Bader charge is not an oxidation state: in a salt it's usually smaller, and in an alloy it also counts how the atoms share the space.", "Our own script averages the atoms' charges, and gives any maximum of the density on a bond between two like atoms of a non-metal or metalloid to those atoms.", "Electrons between the atoms, as in an electride, count as an atom's unless the density has a maximum there.", "The values leave out spin–orbit coupling."], "values": {"mean_charges_e": {"Sr": 1.42, "Ir": -1.54, "Zn": 0.03, "Ga": 0.06}, "mean_basin_volumes_Å3": {"Sr": 21.0, "Ir": 26.7, "Zn": 20.6, "Ga": 22.1}}, "structure": {"cell": {"a": 4.843, "c": 4.729}, "sites": [["Sr", "1a", 0, 0, 0], ["Ir", "1d", 0.5, 0.5, 0.5], ["Zn", "2e", 0, 0.5, 0.5], ["Ga", "1c", 0.5, 0.5, 0]], "relaxed_in": "r²SCAN", "starting_structure": "a calculated one from the Alexandria database"}, "ground_state": {"method": "r²SCAN", "program": "our DFT code", "energy_above_hull_meV_per_atom": 19, "magnetic_order": "none"}, "run_times": {"this_property": ["Our DFT code, r²SCAN single point with Bader charges (5 atoms, 768 k-points): 17 s on 4 vCPUs (AMD EPYC)."]}}